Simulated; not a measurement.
{"title": "On bare monoclinic ZrO₂(-111), TiF₄ hands one F to one Zr atom, while the rest of it bonds to an O atom", "sort": "barrier of a ligand's transfer to an oxide", "process": "A model of a step in thermal atomic layer etching. Materials and reagents are varied systematically, so this pair needn't be a known or workable etch.", "equation": "O* + TiF₄ → O–TiF₃* + F*", "notation": "A star marks what is bound to the surface. Each gas is the one written molecule, though some would condense or form dimers, as those of Al and Ga do strongly.", "surface": "bare monoclinic ZrO₂(-111). The reacting atom is one of the top Zr atoms, chosen for its low coordination. It starts with 6 O as neighbours. Only paths that hand the ligand to that atom were searched.", "series": [{"series": "On oxides, TiF₄ hands one F to a metal atom, while the rest of it bonds to an O atom", "what_changes": "the surface", "here": "bare monoclinic ZrO₂(-111)"}, {"series": "On bare monoclinic ZrO₂(-111), a reagent hands one F to one Zr atom, while the rest of it bonds to an O atom", "what_changes": "the reagent", "here": "TiF₄"}, {"series": "On bare monoclinic ZrO₂(-111), MF₄ hands one F to one Zr atom, while the rest of it bonds to an O atom", "what_changes": "the central atom M", "here": "Ti"}], "method": {"slab": "The slab was cut from the bulk crystal, with 3 trilayers, of which the lowest is held. Its back is bare and relaxed. For this record DFT relaxed all but the 36 held atoms of the slab's 108 (Zr₃₆O₇₂), in a periodic cell of 11.97 by 12.18 Å at 114° (1.33 nm²) that is 25 Å high.", "dft": "Plane-wave PAW DFT, with a cutoff of 570 eV (around which the plane waves fade out), the Γ point alone, Gaussian smearing of 0.02 eV and a dipole correction. Each gas is one molecule in a box, at the same cutoff. Structures were converged on r²SCAN+rVV10's own forces, to 0.03 eV/Å unless a doubt says otherwise, by our optimiser, in which a learned potential only chooses the next point. Each energy is then a single point with a search for lower electronic states, magnetic ones included. The values in HSE06-D3(BJ), rev-vdW-DF2, RPBE and ωB97M-V are such single points on r²SCAN+rVV10's structures, and not those methods' own minima or saddles. RPBE has no dispersion term, so can put a state that dispersion binds, as it does a large adsorbed molecule, far too high.", "search": "Paths were searched with the potential PET-MAD (PET-MAD-S 1.6, learned from r²SCAN without spin), with D3(BJ) added. From 32 choices of reacting atoms it relaxed 191 poses with the bonds half made, tried to climb from 32 of them to saddles, and drove the bonds from 20 other starts, and found 30 paths, repeats included. The choices were of these sorts: Ti goes to a bridging O of the same Zr atom; Ti goes to a bridging O that isn't bonded to that Zr atom. 3 of the lowest paths were then tried in DFT. The record gives one that runs downhill from the gas if there is one, and otherwise the lowest, preferring those without side reactions. Each saddle has a negative curvature in DFT, and was followed down on both sides. A lower path, or another reaction altogether, may exist. Any barrier between the gas and the path's start wasn't searched for in DFT.", "zero_point_terms": "They are harmonic, from the vibrations of 16 atoms at and around the reacting bonds, with all the others held.", "warnings": "The optimiser's points go through the program's interface for dynamics, which can warn of a trajectory's energy whenever the search jumps to an unrelated structure. A real change of electronic state at a given structure shows against its single point, and is then listed as a doubt."}, "known_errors": ["This sort of step hasn't been checked against measurements on surfaces.", "A search with twice the effort and another seed led DFT to a highest saddle or a product over 0.1 eV lower in 8 of 28 repeated cases (by up to 1.19 eV), and to another sort of outcome in 3. On bare oxides alone, it found a lower one in 4 of 7. A finer k-mesh changed 14 cases' energies by 0.003 eV on average (0.4% of their mean size), and by at most 0.01.", "Molecules and crystals passed our check of the changes between like cases, against measured or tabulated enthalpies, which include the vibrations that these energies lack. r²SCAN+rVV10's mean errors, with their shares of the enthalpies' mean size, were 0.17 eV (5%) for 19 sublimations of halides, 0.10 eV (9%) for 13 gaseous dimers and adducts, 0.31 eV (33%) for 9 gas reactions that each exchange two to four F for Cl (half of it from InF₃ alone) and 0.33 eV (35%) for 4 reactions that form gaseous acetylacetonates. In the first two groups its values mostly lie above the enthalpies. On r²SCAN+rVV10's structures the four shares were 4, 8, 50 and 52% in HSE06-D3(BJ); 11, 10, 39 and 46% in rev-vdW-DF2; 43, 42, 41 and 53% in RPBE; 4, 5, 35 and 24% in ωB97M-V.", "Energies are electronic ones, extrapolated to no smearing, with no zero-point, thermal or entropy terms and no spin–orbit coupling. They hold for this slab and coverage, and the slab's size wasn't varied for this case.", "Products in which the halogen has also taken the site of one of the surface's O weren't sought, so the series leave out the few that turned up. "], "reacting_bonds": {"site_and_mechanism": "Ti goes to a bridging O that isn't bonded to that Zr atom", "bonds_to_form": ["F111–Zr99", "Ti109–O85"], "bonds_to_break": ["Ti109–F111"]}, "outcome": "Two saddles were found on the path.", "values": [{"quantity": "barrier", "definition": "The energy of saddle 2 less that of the adsorbed complex. It's the path's largest rise from a minimum to a later saddle. The path itself starts 0.08 eV above the latter, and no barrier between those two was calculated. Each method takes its own largest such value, among the sound states that it calculated, so in HSE06-D3(BJ) and RPBE it's from the adsorbed complex to saddle 1.", "eV": {"r²SCAN+rVV10": 0.34, "HSE06-D3(BJ)": 0.36, "rev-vdW-DF2": 0.24, "RPBE": 0.1, "ωB97M-V": 0.34}, "agreement": "The slab's 4 methods with dispersion span 0.12 eV, or 35% of r²SCAN+rVV10's value.", "zero_point_term_to_add_eV": {"r²SCAN+rVV10": -0.03}}, {"quantity": "saddle's energy from the gas", "definition": "The energy of saddle 2 less that of the reactants apart. It's negative where the saddle lies below the gas's level. Each method takes its own largest such value, among the sound states that it calculated, so in HSE06-D3(BJ) and RPBE it's from the reactants apart to saddle 1.", "eV": {"r²SCAN+rVV10": -2.63, "HSE06-D3(BJ)": -2.58, "rev-vdW-DF2": -2.1, "RPBE": -0.77, "ωB97M-V": -2.67}, "agreement": "The slab's 4 methods with dispersion agree on the sign, and span 0.57 eV, or 22% of r²SCAN+rVV10's value. RPBE, without dispersion, has the same sign as r²SCAN+rVV10.", "zero_point_term_to_add_eV": {"r²SCAN+rVV10": 0.03}}, {"quantity": "reverse barrier", "definition": "The energy of saddle 2 less that of the path's end. It's the largest such rise on the way back from the path's end. Each method takes its own largest such value, among the sound states that it calculated, so in HSE06-D3(BJ) and RPBE it's from the path's end to saddle 1.", "eV": {"r²SCAN+rVV10": 0.15, "HSE06-D3(BJ)": 0.24, "rev-vdW-DF2": 0.12, "RPBE": 0.15, "ωB97M-V": 0.15}, "agreement": "The slab's 4 methods with dispersion span 0.12 eV, or 80% of r²SCAN+rVV10's value.", "zero_point_term_to_add_eV": {"r²SCAN+rVV10": -0.01}}, {"quantity": "largest rise", "definition": "Each method's own largest rise from one state to a later one, between the reactants and the products, among the states that it calculated. In r²SCAN+rVV10 it's from the adsorbed complex to saddle 2.", "eV": {"r²SCAN+rVV10": 0.34, "HSE06-D3(BJ)": 0.36, "rev-vdW-DF2": 0.24, "RPBE": 0.1, "ωB97M-V": 0.34}, "agreement": "The slab's 4 methods with dispersion span 0.12 eV, or 35% of r²SCAN+rVV10's value.", "zero_point_term_to_add_eV": {"r²SCAN+rVV10": -0.03}}, {"quantity": "adsorption energy", "definition": "The energy of the adsorbed complex less that of the reactants apart. It's negative where the gas binds. That state is a chemically bound adduct, with Ti109–O106 formed. Only places near the reacting sites were searched.", "eV": {"r²SCAN+rVV10": -2.97, "HSE06-D3(BJ)": -2.94, "rev-vdW-DF2": -2.35, "RPBE": -0.86, "ωB97M-V": -3.01}, "agreement": "The slab's 4 methods with dispersion agree on the sign, and span 0.66 eV, or 22% of r²SCAN+rVV10's value. RPBE, without dispersion, has the same sign as r²SCAN+rVV10.", "zero_point_term_to_add_eV": {"r²SCAN+rVV10": 0.06}}, {"quantity": "reaction energy", "definition": "The energy of the path's end less that of the reactants apart. It's negative where the step releases energy. The product is the minimum in which this path ends, and may not be the lowest.", "eV": {"r²SCAN+rVV10": -2.78, "HSE06-D3(BJ)": -2.82, "rev-vdW-DF2": -2.23, "RPBE": -0.92, "ωB97M-V": -2.82}, "agreement": "The slab's 4 methods with dispersion agree on the sign, and span 0.59 eV, or 21% of r²SCAN+rVV10's value. RPBE, without dispersion, has the same sign as r²SCAN+rVV10.", "zero_point_term_to_add_eV": {"r²SCAN+rVV10": 0.05}}, {"quantity": "reaction energy to the lowest product found", "definition": "The same equation's energy, to the lowest product of a separate search over sites and conformers, which a learned potential proposed and DFT relaxed. No path to that product was calculated. This case's series take this value. Its route or site: Ti goes to a bridging O of the same Zr atom. In it Zr99 is bonded to O75, O78, O96, O106, O105 and O102; O102 is bonded to Ti109, Zr92, Zr99 and Zr89; Ti109 is bonded to F111, F113, O106, F110, O102 and O85; F112 is bonded to Zr89. In that product the ligand is mainly on another metal atom than the reacting one.", "eV": {"r²SCAN+rVV10": -3.14, "HSE06-D3(BJ)": -3.13, "rev-vdW-DF2": -2.55, "RPBE": -1.19, "ωB97M-V": -3.19}, "agreement": "The slab's 4 methods with dispersion agree on the sign, and span 0.64 eV, or 20% of r²SCAN+rVV10's value. RPBE, without dispersion, has the same sign as r²SCAN+rVV10."}], "rate_constants": {"about": "log₁₀ of rates in s⁻¹ over one saddle at one site, by harmonic transition-state theory. Each takes its method's energies, and r²SCAN+rVV10's quantum vibrations of the atoms that the zero-point terms cover, with those under 50 cm⁻¹ raised to that. The spread is that of the methods with dispersion. It isn't the whole error, since tunnelling, other paths, anharmonic motion and the other atoms' entropy are left out. None is given where a barrier is too low for the theory, or from a molecule that the method binds by under 3kT. They haven't been checked against measurements, and aren't rates of growth or etching.", "tables": [{"of": "From the adsorbed complex over saddle 2. The molecule can desorb instead, so this doesn't rank gases by how readily they react. In HSE06-D3(BJ) another of the path's rises is larger, so there the step can be slower than this.", "rates": [{"celsius": 150, "log10_per_second": {"r²SCAN+rVV10": 9.6, "HSE06-D3(BJ)": 10.3, "rev-vdW-DF2": 10.8, "RPBE": null, "ωB97M-V": 9.7}, "spread_in_decades": 1.2}, {"celsius": 250, "log10_per_second": {"r²SCAN+rVV10": 10.4, "HSE06-D3(BJ)": 11.0, "rev-vdW-DF2": 11.4, "RPBE": null, "ωB97M-V": 10.4}, "spread_in_decades": 1.0}, {"celsius": 350, "log10_per_second": {"r²SCAN+rVV10": 10.9, "HSE06-D3(BJ)": 11.4, "rev-vdW-DF2": 11.7, "RPBE": null, "ωB97M-V": 11.0}, "spread_in_decades": 0.8}]}, {"of": "Backwards from the path's end over saddle 2. In HSE06-D3(BJ) another of the path's rises is larger, so there the step can be slower than this.", "rates": [{"celsius": 150, "log10_per_second": {"r²SCAN+rVV10": 11.1, "HSE06-D3(BJ)": 10.9, "rev-vdW-DF2": 11.4, "RPBE": null, "ωB97M-V": 11.1}, "spread_in_decades": 0.5}, {"celsius": 250, "log10_per_second": {"r²SCAN+rVV10": 11.4, "HSE06-D3(BJ)": 11.3, "rev-vdW-DF2": 11.7, "RPBE": null, "ωB97M-V": 11.5}, "spread_in_decades": 0.4}, {"celsius": 350, "log10_per_second": {"r²SCAN+rVV10": 11.6, "HSE06-D3(BJ)": 11.6, "rev-vdW-DF2": 11.9, "RPBE": null, "ωB97M-V": 11.7}, "spread_in_decades": 0.3}]}]}, "states": {"about": "All of these are r²SCAN+rVV10's, unless a key names another method. An atom's number is its place in the cell, and a bonded neighbour is any atom within about 1.3 times the sum of the covalent radii, which at a saddle can be a mere contact. Energies count from the surface before the step, with any arriving gas far away. An imaginary wavenumber is from DFT's curvature along a direction that the optimiser's model gave, so its size is a lower limit. A slab's gap and edges are those of the whole thin slab at its k-points, surface states and underside included, so they aren't the material's own. Where a molecule has no bound empty level, its LUMO is a state of its box. The dipole is the whole cell's, and is positive where its positive end is on top. A bond is called parted once it's over a fifth longer than at first, so its atoms can still be bonded neighbours.", "in_order": [{"state": "the surface before the step", "is": "a minimum", "bonded_neighbours_Å": {"O85": "Zr82 2.09, Zr92 2.11, Zr90 2.16", "Zr99": "O106 1.98, O75 2.00, O96 2.13, O78 2.26, O105 2.27, O102 2.28"}, "bader_charges_e": {"O85": -1.34, "Zr99": 2.65}, "gap_eV": {"r²SCAN+rVV10": 4.17, "HSE06-D3(BJ)": 5.26}, "band_edges_from_the_vacuum_eV": {"r²SCAN+rVV10": {"highest_filled": -6.88, "lowest_empty": -2.71}, "HSE06-D3(BJ)": {"highest_filled": -7.57, "lowest_empty": -2.31}}, "dipole_e_Å": 0.0}, {"state": "the arriving gas", "is": "a molecule of TiF₄", "lengths_Å": {"Ti109–F111": 1.75}, "bonded_neighbours_Å": {"Ti109": "F111 1.75, F113 1.75, F110 1.75, F112 1.75", "F111": "Ti109 1.75"}, "bader_charges_e": {"Ti109": 2.42, "F111": -0.61}, "homo_lumo_gap_eV": {"r²SCAN+rVV10": 6.94, "HSE06-D3(BJ)": 8.61}}, {"state": "the adsorbed complex", "is": "a minimum off the path, the lowest that was found with the gas whole, which may lie at another site", "energy_eV": -2.97, "lengths_Å": {"Ti109–F111": 2.05, "Ti109–O106": 1.82, "F113–Zr88": 2.14}, "bonded_neighbours_Å": {"Zr88": "O77 2.11, O79 2.12, O86 2.14, O101 2.14, O67 2.17, O96 2.17, F113 2.14", "O106": "Ti109 1.82, Zr82 2.18, Zr99 2.43", "Ti109": "F110 1.76, F113 1.91, F112 1.92, F111 2.05, O106 1.82, O96 2.15", "F111": "Ti109 2.05, Zr93 2.21", "F113": "Ti109 1.91, Zr88 2.14"}, "bader_charges_e": {"Zr88": 2.69, "O106": -1.19, "Ti109": 2.41, "F111": -0.75, "F113": -0.73, "sum over the atoms from the gas": -0.38}, "gap_eV": {"r²SCAN+rVV10": 3.47, "HSE06-D3(BJ)": 4.72}, "dipole_e_Å": -0.55, "other_bonds_since_the_reactants": "Zr88–F113, Zr93–F111, O96–Ti109, Zr99–F112 and O106–Ti109 formed, and Zr99–O106 parted"}, {"state": "the path's start", "is": "a minimum", "energy_eV": -2.89, "lengths_Å": {"F111–Zr99": 3.83, "Ti109–O85": 3.19, "Ti109–F111": 1.77}, "other_bonds_since_the_reactants": "Zr90–F112, Zr92–F110 and O106–Ti109 formed"}, {"state": "saddle 1", "is": "a saddle", "energy_eV": -2.66, "lengths_Å": {"F111–Zr99": 2.49, "Ti109–O85": 3.06, "Ti109–F111": 1.9}, "angles_deg": {"Ti109–F111–Zr99": 98, "F111–Ti109–O85": 112}, "imaginary_wavenumber_per_cm": 75, "bonded_neighbours_Å": {"O85": "Zr82 2.08, Zr92 2.11, Zr90 2.21", "Zr99": "O75 2.02, O96 2.12, O78 2.17, O105 2.20, O102 2.20, O106 2.30, F111 2.49", "Ti109": "F113 1.75, F110 1.88, F111 1.90, F112 1.99, O106 1.78", "F111": "Ti109 1.90, Zr99 2.49"}, "bader_charges_e": {"O85": -1.32, "Zr99": 2.7, "Ti109": 2.42, "F111": -0.72, "sum over the atoms from the gas": -0.38}, "gap_eV": {"r²SCAN+rVV10": 3.06, "HSE06-D3(BJ)": 4.34}, "dipole_e_Å": -0.32, "other_bonds_since_the_reactants": "Zr90–F112, Zr92–F110 and O106–Ti109 formed"}, {"state": "intermediate 1", "is": "a minimum", "energy_eV": -2.73, "lengths_Å": {"F111–Zr99": 2.13, "Ti109–O85": 3.03, "Ti109–F111": 2.08}, "other_bonds_since_the_reactants": "Zr92–F110 and O106–Ti109 formed"}, {"state": "saddle 2", "is": "a saddle", "energy_eV": -2.63, "lengths_Å": {"F111–Zr99": 1.99, "Ti109–O85": 2.47, "Ti109–F111": 2.56}, "angles_deg": {"Ti109–F111–Zr99": 95, "F111–Ti109–O85": 110}, "imaginary_wavenumber_per_cm": 90, "bonded_neighbours_Å": {"O85": "Zr82 2.11, Zr92 2.19, Zr90 2.19, Ti109 2.47", "Zr99": "F111 1.99, O96 2.10, O75 2.13, O78 2.18, O105 2.19, O102 2.28, O106 2.32", "Ti109": "F113 1.75, F112 1.80, F110 1.89, O106 1.78, O85 2.47", "F111": "Zr99 1.99"}, "bader_charges_e": {"O85": -1.36, "Zr99": 2.72, "Ti109": 2.4, "F111": -0.74, "sum over the atoms from the gas": -0.32}, "gap_eV": {"r²SCAN+rVV10": 3.46, "HSE06-D3(BJ)": 4.75}, "dipole_e_Å": -0.56, "other_bonds_since_the_reactants": "Zr92–F110 and O106–Ti109 formed"}, {"state": "the path's end", "is": "a minimum", "energy_eV": -2.78, "lengths_Å": {"F111–Zr99": 1.93, "Ti109–O85": 2.12, "Ti109–F111": 3.3}, "bonded_neighbours_Å": {"O85": "Ti109 2.12, Zr82 2.16, Zr92 2.20, Zr90 2.23", "Zr99": "F111 1.93, O96 2.11, O75 2.17, O105 2.19, O78 2.19, O102 2.28, O106 2.44", "Ti109": "F113 1.76, F110 1.86, F112 1.91, O106 1.76, O85 2.12", "F111": "Zr99 1.93"}, "bader_charges_e": {"O85": -1.35, "Zr99": 2.73, "Ti109": 2.37, "F111": -0.71, "sum over the atoms from the gas": -0.39}, "gap_eV": {"r²SCAN+rVV10": 3.27, "HSE06-D3(BJ)": 4.5}, "dipole_e_Å": -0.58, "other_bonds_since_the_reactants": "Zr90–F112, Zr92–F110 and O106–Ti109 formed, and Zr99–O106 parted"}]}, "structures": {"about": "Positions in Å of the reacting groups and the atoms that hold them, with the vacuum along +z. The minima and saddles are r²SCAN+rVV10's. The slab is periodic in its plane, so two bonded atoms may be printed a cell apart.", "the path's start": "O75 -0.19 2.92 12.33; O78 -3.02 3.69 12.63; Zr82 1.55 1.76 13.19; O85 0.12 0.27 13.15; Zr90 1.36 -1.57 13.46; Zr92 -1.80 -0.38 13.68; O96 0.15 5.18 14.01; Zr99 -1.27 3.60 13.83; O102 -2.39 1.80 14.26; O105 -2.33 5.46 14.33; O106 0.37 2.41 14.91; Ti109 0.27 1.18 16.20; F110 -1.03 -0.13 15.73; F111 -0.91 1.94 17.27; F112 1.47 -0.24 15.24; F113 1.66 1.29 17.29", "saddle 1": "O75 -0.20 2.90 12.34; O78 -3.01 3.70 12.66; Zr82 1.58 1.76 13.16; O85 0.14 0.26 13.22; Zr90 1.35 -1.57 13.47; Zr92 -1.82 -0.39 13.66; O96 0.14 5.19 14.00; Zr99 -1.25 3.59 13.92; O102 -2.35 1.70 14.10; O105 -2.33 5.47 14.35; O106 0.58 2.53 14.82; Ti109 0.03 1.38 16.06; F110 -1.22 0.00 15.80; F111 -1.33 2.70 16.25; F112 1.33 0.03 15.43; F113 0.78 1.59 17.63", "saddle 2": "O75 -0.22 2.73 12.38; O78 -3.05 3.68 12.69; Zr82 1.54 1.77 13.19; O85 0.23 0.22 13.75; Zr90 1.35 -1.64 13.41; Zr92 -1.86 -0.44 13.72; O96 0.11 5.17 13.90; Zr99 -1.30 3.61 13.99; O102 -2.37 1.61 14.06; O105 -2.35 5.51 14.33; O106 0.55 2.54 14.90; Ti109 0.03 1.23 15.99; F110 -1.37 -0.04 15.87; F111 -1.62 3.20 15.91; F112 1.46 0.15 16.09; F113 0.03 1.78 17.65", "the path's end": "O75 -0.21 2.71 12.39; O78 -3.05 3.66 12.70; Zr82 1.56 1.80 13.15; O85 0.19 0.23 13.71; Zr90 1.38 -1.65 13.48; Zr92 -1.90 -0.44 13.70; O96 0.13 5.13 13.91; Zr99 -1.32 3.61 14.03; O102 -2.41 1.60 14.11; O105 -2.35 5.51 14.30; O106 0.55 2.36 14.98; Ti109 0.31 0.79 15.75; F110 -1.32 -0.11 15.85; F111 -1.68 3.43 15.92; F112 1.66 -0.53 15.53; F113 0.66 1.03 17.46"}, "run_times": ["search for a molecule's low forms with the learned potential OrbMol-v2 (5 atoms): 13 s on 8 vCPUs (Intel Xeon).", "search for the step's paths with the learned potential PET-MAD and D3(BJ) (113 atoms): 4,620 s on 16 vCPUs (AMD EPYC).", "r²SCAN+rVV10 relaxation, with the learned potential PET-MAD choosing the steps, 9 runs (108 to 113 atoms): 48 to 96 s each on 16 vCPUs (AMD EPYC, Intel Xeon).", "r²SCAN+rVV10 single point, with a search for lower electronic states, 14 runs (108 to 113 atoms): 79 to 465 s each on 16 vCPUs (AMD EPYC, AMD EPYC 9755, Intel Xeon, Intel Xeon 6975P-C).", "r²SCAN+rVV10 relaxation of a molecule in the DFT code, with the learned potential PET-MAD choosing the steps (5 atoms): 21 s on 8 vCPUs (AMD EPYC).", "r²SCAN+rVV10 single point of a molecule in the DFT code, with a search for lower electronic states (5 atoms): 24 s on 8 vCPUs (AMD EPYC).", "r²SCAN+rVV10 search for saddles and their ends in the DFT code, with the learned potential PET-MAD choosing the steps (113 atoms): 1,338 s on 16 vCPUs (Intel Xeon).", "search for the lowest product with the learned potential PET-MAD and D3(BJ) (113 atoms): 362 s on 16 vCPUs (Intel Xeon).", "rev-vdW-DF2 single point, with a search for lower electronic states, 2 runs (108 to 113 atoms): 53 to 169 s each on 16 vCPUs (Intel Xeon).", "RPBE single point, with a search for lower electronic states, 2 runs (108 to 113 atoms): 37 to 39 s each on 16 vCPUs (AMD EPYC).", "HSE06-D3(BJ) single point, with a search for lower electronic states (113 atoms): 22 s on one H100.", "ωB97M-V single point, with a search for lower electronic states (113 atoms): 43 s on one H100.", "rev-vdW-DF2 single point of a molecule in the DFT code, with a search for lower electronic states (5 atoms): 14 s on 8 vCPUs (AMD EPYC).", "RPBE single point of a molecule in the DFT code, with a search for lower electronic states (5 atoms): 9 s on 8 vCPUs (AMD EPYC).", "HSE06-D3(BJ) single point of a molecule in the DFT code, with a search for lower electronic states (5 atoms): 20 s on 8 vCPUs (AMD EPYC).", "ωB97M-V single point of a molecule in the DFT code, with a search for lower electronic states (5 atoms): 39 s on 8 vCPUs (AMD EPYC).", "HSE06-D3(BJ) single point, with a search for lower electronic states (108 atoms): 22 s on one H200.", "ωB97M-V single point, with a search for lower electronic states (108 atoms): 36 s on one H200.", "rev-vdW-DF2 single points on 4 structures in the DFT code, with a search for lower electronic states (113 atoms): 319 s on 16 vCPUs (AMD EPYC).", "RPBE single points on 4 structures in the DFT code, with a search for lower electronic states (113 atoms): 103 s on 16 vCPUs (AMD EPYC).", "HSE06-D3(BJ) single points on 4 structures in the DFT code, with a search for lower electronic states (113 atoms): 76 s on one H100.", "ωB97M-V single points on 4 structures in the DFT code, with a search for lower electronic states (113 atoms): 167 s on one H100.", "r²SCAN+rVV10 force constants by finite differences in the DFT code, 5 runs (108 to 113 atoms): 766 to 2,031 s each on 16 vCPUs (AMD EPYC, Intel Xeon).", "r²SCAN+rVV10 force constants by finite differences in the DFT code (5 atoms): 76 s on 8 vCPUs (AMD EPYC)."]}